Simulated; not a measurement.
{"formula": "MnAl2Te4", "space_group": "I-42m", "property": "surface energy and band edges", "of": {"face": "(0 0 1)", "termination": "half a plane of Mn, with 2 Te at 1.52 Å beneath it as cut"}, "method": {"name": "r²SCAN+rVV10 on a slab, with HSE06 for the band edges that are marked so", "program": "dft", "known_error": "Magnets with a gap are untested, and on ten faces of other crystals ionisation energies were on average 0.8 eV too low in r²SCAN and 0.4 eV off in HSE06, and up to 1.7 and 1.1 too low."}, "notes": ["The slab was started in the crystal's magnetic order, and no other was tried at the face.", "The band edges are the crystal's own, and leave out the face's states in the gap.", "The moments are sizes, for each element's outermost atoms, however deep those lie. Each is within a sphere whose radius is about 0.4 of its atom's shortest bond, so a change in that bond at the face changes the value by that alone.", "The cut leaves half of one plane on each side, and a face that ends in a whole plane can have very different values.", "The cut breaks 5.7 Mn–Te (2.72 Å) bonds per nm², for the two new faces together.", "The slab's atoms weren't shaken in DFT, so any distortion that orders the orbitals at the face may have been missed. In our tests with a U on six faces whose ions have a choice of orbitals, shaking lowered two surface energies, by 12 and 23%.", "The slab is bare and stoichiometric. A learned potential (PET-OMat) chose its cut and starting positions, from which r²SCAN+rVV10 relaxed it, with its middle held. A reconstruction may have been missed.", "The remaining notes are on the crystal's structure and ground state.", "A real form can lie above another if it is made at high pressure or temperature. DFT can also misrank two forms, as r²SCAN puts rutile above anatase, and hcp Co above bcc.", "Without a U, the gap in r²SCAN+rVV10 of a compound with moments on an open d shell can be several times too narrow.", "With spin–orbit coupling a gap in r²SCAN+rVV10 is usually too narrow, so it needn't be nearer the real one than the gap without.", "r²SCAN+rVV10 can choose the wrong magnetic order, or give one to a crystal that really has none."], "caution": "Some of these results are doubtful; see the notes after them.", "structure": {"cell": {"a": 5.928, "c": 12.443}, "sites": [["Mn", "2a", 0, 0, 0], ["Al", "4d", 0, 0.5, 0.25], ["Te", "8i", 0.2306, 0.2306, 0.3783]], "relaxed_in": "r²SCAN+rVV10", "starting_structure": "a calculated one from the Materials Project", "slab": {"atoms": 42, "thickness_A": 18.7, "surface_cell": {"a": 5.93, "b": 11.86, "gamma": 90.0}}}, "values": {"surface_energy_J_per_m2": 0.46, "ionisation_energy_eV": 5.92, "electron_affinity_eV": 4.51, "ionisation_energy_hse06_eV": 6.23, "electron_affinity_hse06_eV": 4.24, "gap_at_face_eV": 0.56, "filled_surface_states_above_valence_top_eV": 0.84, "tensile_surface_stress_averaged_over_directions_N_per_m": 0.0, "outer_atoms_move_out_from_slab_middle_A": {"Mn": -2.77}, "moment_within_spheres_of_topmost_atoms_μB": {"Mn": 4.15}, "their_moment_within_spheres_in_the_crystal_μB": {"Mn": 4.35}}, "ground_state": {"method": "r²SCAN+rVV10", "program": "dft", "energy_above_hull_meV_per_atom": 10, "magnetic_order": "antiferromagnetic"}, "notes_on_the_results": {"notes": ["Relaxing forms new Mn–Te bonds of 2.71 Å in place of severed ones.", "It moves Mn atoms by up to 2.8 Å, so the values are of a face that has rearranged, and may no longer end as it was cut.", "The values leave out spin–orbit coupling, which takes the crystal's gap from 1.41 to 1.24 eV, and can move both band edges.", "The remaining notes are on the crystal's structure and ground state.", "The crystal lies 10 meV per atom above another structure of this formula, one built by analogy with a form of MnIn₂Te₄, in space group I-4."]}, "run_times": {"this_property": ["The learned potential PET-OMat, first guess at the structure, which DFT may not use (14 atoms): 12 s on 4 vCPUs (AMD EPYC).", "The learned potential PET-OMat, screening and relaxations of candidate slabs, 4 runs (at most 96 atoms): from 40 s (1 face) to 4.1 min (13 faces) on 16 vCPUs, summing to 6.8 min.", "r²SCAN+rVV10 relaxation in a fixed cell, 9 runs (spin-polarised, cell with vacuum): from 31 s (14 atoms, 9 k-points, 5 steps) to 45 min (84 atoms, 14 k-points, 25 steps) on 16 vCPUs (Intel Xeon), summing to 62 min.", "r²SCAN+rVV10 single point, 20 runs (spin-polarised): from 9 s (14 atoms, 28 k-points) to 12 min (84 atoms, 30 k-points, cell with vacuum) on 16 vCPUs (Intel Xeon), summing to 39 min.", "r²SCAN+rVV10 single point (14 atoms, 6 k-points, spin-polarised, cell with vacuum): 39 s on 4 vCPUs (Intel Xeon).", "r²SCAN+rVV10 single point with band energies, 4 runs (spin-polarised, cell with vacuum): from 2.2 min (28 atoms, 12 k-points, bands at 29 k-points) to 25 min (84 atoms, 30 k-points, bands at 13 k-points) on 16 vCPUs (Intel Xeon), summing to 34 min.", "r²SCAN+rVV10 single point with band energies (14 atoms, 25 k-points, bands at 1 k-point, spin-polarised): 24 s on 4 vCPUs (Intel Xeon).", "HSE06 single point with band energies (14 atoms, 25 k-points, bands at 7 k-points, spin-polarised): 89 s on 16 vCPUs (AMD EPYC).", "HSE06 single point, 4 runs (spin-polarised, cell with vacuum): from 99 s (14 atoms, 6 k-points) to 12 min (56 atoms, 4 k-points) on 16 vCPUs (Intel Xeon), summing to 23 min.", "Together these used 44 vCPU-hours.", "These runs were for 5 cuts of its faces together."]}}